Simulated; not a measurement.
{"fragment": "CH3C(C)CH", "formula": "C4H4", "face": "W(110)", "about": "Part of a network of reactions for the thermal atomic layer deposition of W on itself. The slab was cut from the crystal at rev-vdW-DF2's lattice (a = 3.172 Å), and is 6.7 Å thick, with its lowest 50% of atoms held. In rev-vdW-DF2's tests of this slab with Cl, CO and an adatom, a finer k-mesh than the energies' moved an energy of adsorption by up to 0.04 eV (2.1%), a wider cell (where the site was the same) by 0.010 eV (0.5%), and more held layers by 0.02 eV (0.8%), where the percentages are of those energies' mean size.", "method": "Plane-wave PAW DFT. rev-vdW-DF2 made the structures and vibrations, from starts that learned potentials proposed, and r²SCAN+rVV10, optB88-vdW and RPBE are single points on those structures. optB88-vdW is close kin to rev-vdW-DF2, so their agreement shows little, and RPBE has no dispersion, so it binds large fragments too weakly. A star marks what is adsorbed. Each fragment is alone in its cell on a clean face, where a film that grows is crowded and rough. Energies are electronic, with no zero-point energy unless they say so. The slab is W64, with its lowest 32 atoms held, in a cell of 1.14 nm² by 25 Å, with a dipole correction. Its k-mesh is 3×3 for structures and 3×3 for energies, which are extrapolated from a Gaussian smearing of 0.2 eV. Each energy had a search for lower electronic states. rev-vdW-DF2's also tested for a magnet, and the other methods have spin only where it found one. Free molecules and solids were relaxed in rev-vdW-DF2 too, in cells and meshes of their own, and each method has one cutoff for them and the slab. Atoms count as bonded within 1.22 times the sum of their covalent radii plus 0.1 Å, and hollows of different stacking aren't told apart. Wavenumbers are with the slab held still, so by the reduced mass the stretch of a bond to one of its atoms is too low, by up to about half where that atom is much the lighter.", "search": "The learned potential PET-MAD relaxed 112 starts, which were made by docking it at random sites. It then tried 64 changes to the lowest. Another learned potential relaxed 144 more starts. DFT relaxed 5 of the proposed structures.", "known_errors": ["Against 9 binding energies of H, O and small molecules on Ru, Rh and Ir, derived from measurements, the mean absolute error was 0.33 eV (29% of the mean size) in rev-vdW-DF2, 0.49 (43%) in r²SCAN+rVV10, 0.33 (29%) in optB88-vdW and 0.29 (25%) in RPBE. In rev-vdW-DF2, all of them were too strong. RPBE's error is mostly that of NH₃ and two alkanes, which it binds too weakly or not at all. In rev-vdW-DF2, 7 differences between them of over 0.2 eV (0.61 on average) were 25% off, and 100% had the right sign. So rev-vdW-DF2 missed our pass mark (0.2 eV and 25%, with differences under 50% off and 85% right in sign). Trends between faces are barely tested. No measured case had a halogen, a precursor or a large ligand, or was on Mo or a compound.", "A random 75 early fragments were searched again, about three times as hard and from another seed. In rev-vdW-DF2 that found a state over 0.1 eV lower (3% of a mean formation energy) in 6 of them, by at most 0.8 eV. The larger ones among them had had about 50 to 65 starts on PET-MAD, where later ones have 112."], "first_starts_that_became_something_else_on_PET-MAD": {"cyclo[C(CH3)CCH]*": 1}, "formation_energy_eV": {"reaction": "4 CH4(g) → CH3C(C)CH* + 6 H2(g)", "rev-vdW-DF2": 2.25, "r²SCAN+rVV10": 2.39, "optB88-vdW": 2.39, "RPBE": 3.51, "range": "1.26 eV, 48% of their mean size (0.14 eV without RPBE)", "signs": "agree"}, "in_rev-vdW-DF2": {"bonded": "C to 3 W (×2); C to 2 W", "bonds_to_the_slab_Å": {"C1–W(s)": [2.0, 2.2, 2.28], "C2–W(s)": [2.42, 2.63], "C3–W(s)": [2.15, 2.32, 2.35]}, "own_bonds_Å": {"C1–C2": 1.43, "C2–C3": 1.44, "C3–H4": 1.11, "C2–C5": 1.5, "C5–H6": 1.1, "C5–H7": 1.1, "C5–H8": 1.1}, "bader_charge_e": -1.57, "bader_charges_e": {"C1": -0.93, "C2": -0.07, "C3": -0.73, "H4": 0.06, "C5": 0.03, "H6": 0.02, "H7": 0.03, "H8": 0.03}, "work_function_eV": {"clean": 5.02, "with_it": 4.47}, "d_band_centre_of_the_bonded_atoms_when_clean_eV": 0.0, "largest_move_of_a_slab_atom_Å": 0.13, "wavenumbers_cm-1": "67 129 163 264 271 321 375 452 524 567 727 879 975 999 1039 1230 1322 1345 1422 1429 2831 2936 2999 3031", "poses_and_their_eV_above_it_on_the_structures_mesh": [["C to 3 W (×2); C to 2 W", 0.0], ["C to 3 W; C to 1 W; C to 2 W", 0.06], ["C to 3 W (×3)", 0.27]], "structure_Å": "C1 0.00 0.00 1.27; C2 1.10 0.15 2.17; C3 2.27 0.76 1.58; H4 3.08 1.00 2.29; C5 1.03 -0.23 3.62; H6 2.03 -0.48 4.02; H7 0.36 -1.09 3.76; H8 0.63 0.61 4.21; W(s) -1.13 -1.06 0.00; W(s) 0.76 1.67 0.06; W(s) 1.70 -1.01 0.13; W(s) 3.51 1.58 0.02"}, "run_times": ["a search for a fragment's poses with the learned potential PET-MAD (72 atoms): 401 s on 16 vCPUs (Intel Xeon).", "relaxations with a learned potential, and not DFT (72 atoms): 23 s on one shared H100.", "rev-vdW-DF2 relaxation of a slab, 6 runs (64 to 72 atoms): 78 to 788 s each on 16 vCPUs (AMD EPYC, Intel Xeon).", "rev-vdW-DF2 single point on a slab, with a search for lower electronic states, 4 runs (64 to 72 atoms): 122 to 841 s each on 16 vCPUs (AMD EPYC, Intel Xeon).", "r²SCAN+rVV10 single point on a slab, with a search for lower electronic states, 2 runs (64 to 72 atoms): 151 to 164 s each on 16 vCPUs (AMD EPYC).", "optB88-vdW single point on a slab, with a search for lower electronic states, 2 runs (64 to 72 atoms): 45 to 81 s each on 16 vCPUs (AMD EPYC).", "RPBE single point on a slab, with a search for lower electronic states, 2 runs (64 to 72 atoms): 29 to 165 s each on 16 vCPUs (AMD EPYC, Intel Xeon).", "rev-vdW-DF2 force constants of an adsorbate by finite differences in the DFT code, 2 runs (72 atoms): 638 to 1,410 s each on 16 vCPUs (AMD EPYC, Intel Xeon)."]}